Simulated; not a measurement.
{"formula": "V3Ru4Ge", "space_group": "Pmmm", "property": "electric field gradients and quadrupole couplings", "method": {"name": "r²SCAN", "program": "dft", "known_error": "In our tests on 74 crystals, none a known magnet or with a U, 83 quadrupole couplings lay typically 10% from the measured ones, but small ones can be far off, and in four salts with nearly degenerate d orbitals Fe's Mössbauer splittings were mostly 1.6 to 3 times too large."}, "notes": ["The gradients are for atoms at rest. Vzz is the tensor's principal value of largest size. A coupling is the size of eQVzz/h, for the isotope's tabulated quadrupole moment Q (Stone, IAEA, INDC(NDS)-0833, 2021). A site's number counts its element's sites in the structure's order.", "The gradients are those of the magnetic state, whose order, uneven filling of the orbitals or slight distortion can give a site a gradient or an asymmetry that the structure's symmetry forbids. Where it makes a site's atoms differ, the largest is given. An NQR line leaves out the hyperfine field of that order, which would split it.", "The remaining notes are on the crystal's structure and ground state.", "r²SCAN can give a metal moments that are too large, or that the real one lacks, and can choose the wrong order."], "caution": "Some of these results are doubtful; see the notes after them.", "values": {"sites": {"V1": {"Vzz_1e21_V_per_m2": -0.65, "asymmetry": 0.54, "Vzz_axis": "along b", "isotope": "51V", "quadrupole_coupling_size_MHz": 0.823, "highest_NQR_line_MHz": 0.171}, "V2": {"Vzz_1e21_V_per_m2": -0.8, "asymmetry": 0.98, "isotope": "51V", "quadrupole_coupling_size_MHz": 1.0, "highest_NQR_line_MHz": 0.193}, "Ru1": {"Vzz_1e21_V_per_m2": -0.67, "asymmetry": 0.97, "isotope": "101Ru", "quadrupole_coupling_size_MHz": 7.43, "highest_NQR_line_MHz": 1.97}, "Ru2": {"Vzz_1e21_V_per_m2": 1.64, "asymmetry": 0.34, "isotope": "101Ru", "quadrupole_coupling_size_MHz": 18.2, "highest_NQR_line_MHz": 5.35}, "Ru3": {"Vzz_1e21_V_per_m2": 1.1, "asymmetry": 0.41, "isotope": "101Ru", "quadrupole_coupling_size_MHz": 12.3, "highest_NQR_line_MHz": 3.57}, "Ge": {"Vzz_1e21_V_per_m2": 4.86, "asymmetry": 0.06, "isotope": "73Ge", "quadrupole_coupling_size_MHz": 23.0, "highest_NQR_line_MHz": 3.83}}}, "structure": {"cell": {"a": 3.004, "b": 4.213, "c": 8.475}, "sites": [["V", "1a", 0, 0, 0], ["V", "2r", 0, 0.5, 0.2454], ["Ru", "1f", 0.5, 0.5, 0], ["Ru", "1h", 0.5, 0.5, 0.5], ["Ru", "2s", 0.5, 0, 0.2534], ["Ge", "1c", 0, 0, 0.5]], "relaxed_in": "r²SCAN", "starting_structure": "a calculated one from the Alexandria database"}, "ground_state": {"method": "r²SCAN", "program": "dft", "energy_above_hull_meV_per_atom": 39, "magnetic_order": "ferromagnetic"}, "notes_on_the_results": {"notes": ["By Löwdin's projections, V1's d orbitals hold 3.79 electrons, and dxy + dx²−y² − (dxz + dyz)/2 − dz² is −0.07, with z along the axis of Vzz; V2's d orbitals hold 3.79 electrons, and dxy + dx²−y² − (dxz + dyz)/2 − dz² is 0.00, with z along the axis of Vzz. These counts move charge from anions to cations, so they compare only between sites with like neighbours, and to about 0.03 electron. A positive imbalance makes Vzz more positive, but uneven p orbitals, which aren't counted, often outweigh it.", "At Ru1, Ru2, Ru3 and Ge, a coarser mesh of k-points may change the gradient by up to a quarter, or by 0.04 × 10²¹ V/m² where it is small.", "Where the asymmetry is near 1, Vzz's sign and axis say little.", "The remaining notes are on the crystal's structure and ground state.", "Another structure of this formula, one built by analogy with a form of V₃Ru₄Si, in space group R-3m, lies 37 meV per atom below the crystal."]}, "run_times": {"this_property": ["r²SCAN single point with electric field gradients, 2 runs (8 atoms, spin-polarised): 47 s (1,728 k-points) and 87 s (3,528 k-points) on 16 vCPUs (AMD EPYC).", "r²SCAN single point (8 atoms, 768 k-points, spin-polarised): 35 s on 16 vCPUs (AMD EPYC).", "Together these used 45 vCPU-minutes."]}}